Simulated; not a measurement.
{"formula": "C10H8Cl2Fe", "space_group": "C2/c", "property": "band gap", "method": {"name": "HSE06, without phonons or spin–orbit coupling, but for the values that name the coupling", "program": "dft", "known_error": "In our tests on crystals of molecules or rare-gas atoms, HSE06's gap was 2 to 4.6 eV narrower than our G₀W₀'s and 3.8 narrower than one measured band gap, though 0.3 above one edge of absorption."}, "notes": ["If this gap lies between the filled and the empty d levels of Fe, HSE06 may overstate it, since in pyrite it sets such levels over 1 eV farther apart than GW does (Zhang and Jiang, 2021, Front. Chem. 9, 747972).", "Coordinates of k are in the reciprocal axes of the conventional cell."], "structure": {"cell": {"a": 13.301, "b": 7.305, "c": 9.571, "beta": 110.13}, "sites": [["Fe", "4e", 0, 0.2061, 0.25], ["C", "8f", 0.0926, 0.2542, 0.4652], ["C", "8f", 0.1033, 0.0688, 0.4254], ["C", "8f", 0.1243, 0.3665, 0.3658], ["C", "8f", 0.1409, 0.0688, 0.3024], ["C", "8f", 0.1536, 0.254, 0.2644], ["H", "8f", 0.0654, 0.3029, 0.5527], ["H", "8f", 0.0838, 0.0506, 0.9775], ["H", "8f", 0.1544, 0.0504, 0.7445], ["H", "8f", 0.1788, 0.3018, 0.175], ["Cl", "8f", 0.1329, 0.3979, 0.8734]], "relaxed_in": "r²SCAN+rVV10", "starting_structure": "a measured one from the Crystallography Open Database"}, "values": {"band_gap_eV": 4.89, "gap_type": "indirect, but nearly direct", "valence_top_at": "zone-boundary point k = (1, 0, 0)", "conduction_bottom_at": "Γ", "least_direct_gap_eV": 4.92, "least_direct_gap_at": "Γ", "band_gap_with_spin_orbit_eV": 4.86}, "ground_state": {"method": "r²SCAN+rVV10", "program": "dft", "energy_above_hull_meV_per_atom": 284, "band_gap_eV": 3.04, "magnetic_order": "none"}, "notes_on_the_results": {"notes": ["The gap with spin–orbit coupling is HSE06's, less the 0.03 eV that the coupling takes from the gap in r²SCAN on this structure."]}, "run_times": {"this_property": ["HSE06 single point with band energies (42 atoms, 15 k-points, bands at 5 k-points): 23 s on 16 vCPUs (AMD EPYC).", "r²SCAN single point, 2 runs (42 atoms): 7 s (30 k-points) and 13 s (100 k-points) on 16 vCPUs (AMD EPYC).", "r²SCAN single point with band energies, 2 runs (42 atoms, 30 k-points): 9 s (bands at 14 k-points) and 16 s (bands at 75 k-points) on 16 vCPUs (AMD EPYC).", "r²SCAN+SOC single point with band energies (42 atoms, 30 k-points, with a search for the band edges over many further k-points): 26 s on 16 vCPUs (AMD EPYC).", "Together these used 25 vCPU-minutes.", "Of these, the runs added for a study of the band edges with spin–orbit coupling (methods run: r²SCAN, r²SCAN+SOC) used 19 vCPU-minutes.", "A calculation may also rest on runs that weren't added for it."]}}